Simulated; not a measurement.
{"formula": "CeV2O6(IO3)", "space_group": "Pbcm", "property": "orbital make-up of the electronic states", "method": {"name": "r²SCAN, with Löwdin's projections of the states", "program": "our DFT code", "known_error": "In our tests on 61 crystals, our DFT code and VASP agreed within 0.05 eV on a centre and 1 point on a share nine times in ten, but another choice of orbitals often changes a share by 10 to 60% of itself, and typically moves a centre by 0.1 eV, or by 0.3 for an early metal's d and 0.7 for a metal's p."}, "notes": ["Our DFT code projects the states on free atoms' orbitals, made orthogonal by Löwdin's method, and our own script averages over energy, so counts and shares are approximate.", "A shell's centre is the mean energy of the middle 80% of its filled states, over all its element's atoms, and its marks are the means around their 10% and 90% points. Its count includes its share of the bonds, so a formally empty shell has one too.", "What a shell has below the lowest energy that is counted, as in the 2s bands of N, O and F, is left out, so its count can be short.", "Energies are from the valence-band top, and states are counted down to −12 eV. A shell may have gaps between its marks, so its centre is a mean and needn't be a level. Weight in a distant band can pull a mark far out, and the centre too.", "The shares of the highest filled and the lowest empty state are means over any states that are degenerate with them. Those within 0.3 eV can differ, since a flatter band nearby can outweigh that state.", "The rest of the states lies in shells that aren't named, such as most elements' outer s, or in no orbital, as between the atoms. Most metals' empty p shells aren't projected on, so their neighbours' counts and shares take in part of that weight.", "The d shell of Ce is wide enough to take in part of the neighbours' states, so its weight in the filled states can be too high.", "These states are calculated without spin–orbit coupling, which would split Ce 4f and I 5p.", "The remaining notes are on the crystal's structure and ground state.", "r²SCAN leaves the 4f electron of trivalent Ce at the Fermi level, which can make an insulator a metal. A partly filled 4f shell has several states in r²SCAN, and a calculation can end in one that is up to 0.1 eV per atom above the lowest.", "Beside the open 4f shell of trivalent Ce, Eu or Yb, the gap in r²SCAN usually opens at the 4f levels, and was 4 to 8 times too narrow in our tests on five oxides.", "r²SCAN can choose the wrong magnetic order, or give one to a crystal that really has none."], "caution": "The crystal's structure or ground state is in some doubt; see the notes after the results.", "values": {"filled_shells": {"Ce 5d": {"electrons_per_atom": 1.1, "centre_eV": -5.53, "lower_mark_eV": -7.9, "upper_mark_eV": -3.7}, "Ce 4f": {"electrons_per_atom": 1.1, "centre_eV": -0.52, "lower_mark_eV": -4.4, "upper_mark_eV": 0.0}, "V 3d": {"electrons_per_atom": 2.9, "centre_eV": -5.73, "lower_mark_eV": -7.3, "upper_mark_eV": -3.9}, "I 5p": {"electrons_per_atom": 2.0, "centre_eV": -7.5, "lower_mark_eV": -8.1, "upper_mark_eV": -4.3}, "O 2p": {"electrons_per_atom": 4.7, "centre_eV": -4.74, "lower_mark_eV": -7.3, "upper_mark_eV": -3.2}}, "shares_within_0.3_eV_of_the_valence_band_top_percent": {"Ce 4f": 87, "V 3d": 10, "O 2p": 2, "the rest": 1}, "shares_within_0.3_eV_of_the_conduction_band_bottom_percent": {"V 3d": 72, "O 2p": 16, "Ce 4f": 6, "I 5p": 2, "Ce 5d": 1, "the rest": 3}, "shares_of_the_highest_filled_state_percent": {"Ce 4f": 89, "V 3d": 8, "O 2p": 2, "the rest": 1}, "shares_of_the_lowest_empty_state_percent": {"V 3d": 69, "O 2p": 14, "Ce 4f": 11, "I 5p": 2, "Ce 5d": 2, "the rest": 3}}, "structure": {"cell": {"a": 7.04, "b": 14.449, "c": 7.247}, "sites": [["Ce", "4d", 0.153, 0.0483, 0.25], ["V", "4c", 0.4703, 0.25, 0], ["V", "4d", 0.1774, 0.7711, 0.25], ["I", "4d", 0.2953, 0.4423, 0.25], ["O", "4c", 0.7444, 0.25, 0], ["O", "4d", 0.0079, 0.6928, 0.25], ["O", "4d", 0.0801, 0.8749, 0.25], ["O", "4d", 0.4631, 0.7782, 0.25], ["O", "4d", 0.4749, 0.9957, 0.25], ["O", "8e", 0.1752, 0.51, 0.0707], ["O", "8e", 0.337, 0.1576, 0.0439]], "relaxed_in": "r²SCAN", "starting_structure": "a measured one from the Crystallography Open Database"}, "ground_state": {"method": "r²SCAN", "program": "our DFT code", "energy_above_hull_meV_per_atom": 22, "magnetic_order": "ferrimagnetic", "kind_of_order_is_decided_in_this_method": false}, "notes_on_the_results": {"notes": ["The remaining notes are on the crystal's structure and ground state.", "The magnetic order is undecided, since the states that were compared may fill their orbitals differently. Its opposed Ce moments are equal, as in an antiferromagnet, and it counts as ferrimagnetic only because the cell that was calculated lacks the symmetry that relates their sites in the structure that is given.", "In its magnetic order, a distortion shifts atoms by up to 0.02 Å, which is averaged out in the structure that is given.", "The ground state's band edges weren't searched for again with spin–orbit coupling, so its gap with that may be too wide."]}, "run_times": {"this_property": ["Our DFT code, r²SCAN single point with density of states (104 atoms, 3×3×3 k-mesh, 144-point k-mesh for the density of states, spin-polarised): 90 min on 16 vCPUs (Intel Xeon)."]}}